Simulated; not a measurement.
{"material": "Rh on β-Ga₂O₃(001)", "family": "contacts to zinc oxide and gallium oxide", "design": {"semiconductor": "beta-Ga2O3", "face": "(001)", "contact": "Rh"}, "name": "Rh on β-Ga₂O₃(001)", "semiconductor": "beta-Ga2O3", "semiconductor_face": "(001)", "contact": "Rh", "contact_structure": "fcc", "contact_space_group": "Fm-3m", "spin": "none, so any magnetic order is left out", "terminating_element": null, "segregated_element": null, "method": "Periodic cells of alternating semiconductor and contact, each with two interfaces and its own orientation of the contact, which takes the strain. The learned potential PET-MAD chose each cell's endings and arrangement. The DFT code then relaxed all but the semiconductor's middle in r²SCAN (PAW, 480 eV). A barrier joins r²SCAN's Fermi level to the bulk's HSE06 band edges through the electrostatic potential in that middle. It and the interface energy are means of the cell's two interfaces. The interface energy is against the bulk semiconductor and the strained contact, whose strain energy is the learned potential's, at the chemical potentials given, which are in the middle of any range that is left free, and against the pure element for any added atoms. That with no reservoir has each cell at the potentials that favour it least, of those that the two crystals allow. A relaxation has settled once its forces are under 0.12 eV/Å and the next step promises under 0.03 eV, or once they are under 0.35 eV/Å and two steps have gained under 0.03 eV.", "check_against_measurements": {"summary": "This method failed its comparison with measurements on such contacts. Against published electron barriers of 28 contacts on ZnO and β-Ga₂O₃, it was 0.57 eV off (root mean square), and 0.28 eV too low on average. The difference between two contacts was 0.75 eV off, which is worse than the 0.25 eV of predicting none, as it makes barriers vary with the metal far more than measured ones do. Compounds and interface energies are unchecked. That comparison came before the search was made to favour stoichiometric faces, and a rerun of most of its cases was still worse than predicting none. The calculated gaps of ZnO and β-Ga₂O₃ are only 2.50 and 4.19 eV, against a measured 3.35 (as quoted in Allen's thesis, University of Canterbury, 2008) and 4.88 (as quoted by Mock et al., Physical Review B 96, 245205, 2017), so hole barriers are probably too low. So these values are this method's, and aren't known to be a real contact's.", "properties": {}}, "notes": ["with one cell, the barrier is that of the arrangement found, and another search could give a different one", "every interface is clean and at 0 K; the search lets the outer 3 to 4 Å of each crystal mix, which for a reactive metal can take up most or all of the contact, as that may be only 11 Å thick", "the search is short and can miss the lowest arrangement, and the barriers have no image lowering or band bending", "the k-mesh is shifted to leave out the zone's centre, so states at a band's very edge aren't sampled; a negative barrier means that the Fermi level lies in the band, and its size is rough", "in choosing the cells, any more or less O than a stoichiometric face has was priced at whichever end of the semiconductor's range of chemical potentials favours it least"], "caution": "Some of these results are doubtful; see the notes after them.", "electron_barrier_eV": 1.2, "hole_barrier_eV": 2.99, "hse06_band_gap_eV": 4.19, "interface_energy_J_per_m2": 2.33, "interface_energy_with_no_reservoir_J_per_m2": 2.33, "values_are": "means over the cells", "cells_without_a_result": 0, "barrier_standard_error_eV": 0.27, "barrier_standard_error_is": "from the 0.27 eV by which such a contact's cells usually scatter", "chemical_potentials_against_the_elements_eV": {"Ga": -2.61, "O": -1.74, "Rh": 0.0}, "cells": [{"contact_face": "(100)", "contact_strains_percent": [2.0, 1.1], "area_angstrom2": 74.5, "formula": "Ga64O96Rh70", "electron_barrier_eV": 1.2, "hole_barrier_eV": 2.99, "interface_energy_J_per_m2": 2.33, "k_mesh": [4, 2, 1], "largest_force_eV_per_angstrom": 0.042, "relaxation_settled": true, "thickest_mixed_layer_angstrom": 0.0, "contact_atoms": 70, "contact_atoms_over_3.6_angstrom_from_the_semiconductors": 46, "structure_from_the_learned_potential": {"lattice_angstrom": [[-6.077, 0.0, 0.0], [0.0, -12.256, 0.0], [1.765, -0.494, 35.993]], "species": ["Rh", "Rh", "Rh", "Rh", "Rh", "Rh", "Rh", "Rh", "Rh", "Rh", "Rh", "Rh", "Rh", "Rh", "Rh", "Rh", "Rh", "Rh", "Rh", "Rh", "O", "O", "O", "O", "Ga", "Ga", "Ga", "Ga", "O", "O", "O", "O", "Ga", "Ga", "Ga", "Ga", "O", "O", "O", "O", "O", "O", "O", "O", "Ga", "Ga", "Ga", "Ga", "O", "O", "O", "O", "Ga", "Ga", "Ga", "Ga", "O", "O", "O", "O", "O", "O", "O", "O", "Ga", "Ga", "Ga", "Ga", "O", "O", "O", "O", "Ga", "Ga", "Ga", "Ga", "O", "O", "O", "O", "O", "O", "O", "O", "Ga", "Ga", "Ga", "Ga", "O", "O", "O", "O", "Ga", "Ga", "Ga", "Ga", "O", "O", "O", "O", "O", "O", "O", "O", "Ga", "Ga", "Ga", "Ga", "O", "O", "O", "O", "Ga", "Ga", "Ga", "Ga", "O", "O", "O", "O", "O", "O", "O", "O", "Ga", "Ga", "Ga", "Ga", "O", "O", "O", "O", "Ga", "Ga", "Ga", "Ga", "O", "O", "O", "O", "O", "O", "O", "O", "Ga", "Ga", "Ga", "Ga", "O", "O", "O", "O", "Ga", "Ga", "Ga", "Ga", "O", "O", "O", "O", "O", "O", "O", "O", "Ga", "Ga", "Ga", "Ga", "O", "O", "O", "O", "Ga", "Ga", "Ga", "Ga", "O", "O", "O", "O", "Rh", "Rh", "Rh", "Rh", "Rh", "Rh", "Rh", "Rh", "Rh", "Rh", "Rh", "Rh", "Rh", "Rh", "Rh", "Rh", "Rh", "Rh", "Rh", "Rh", "Rh", "Rh", "Rh", "Rh", "Rh", "Rh", "Rh", "Rh", "Rh", "Rh", "Rh", "Rh", "Rh", "Rh", "Rh", "Rh", "Rh", "Rh", "Rh", "Rh", "Rh", "Rh", "Rh", "Rh", "Rh", "Rh", "Rh", "Rh", "Rh", "Rh"], "cartesian_positions_angstrom": [[-3.903, -4.233, -14.278], [-2.705, -0.513, -14.28], [-0.287, -11.554, -14.258], [-5.165, -7.907, -14.237], [-5.209, -1.71, -14.254], [-3.895, -10.343, -14.215], [-1.485, -3.0, -14.219], [-0.257, -5.47, -14.206], [-1.473, -9.079, -14.205], [-2.732, -6.629, -14.173], [-5.717, -3.562, -12.536], [-3.342, -2.359, -12.537], [-4.54, -12.178, -12.483], [-2.065, -10.962, -12.424], [-2.117, -4.762, -12.412], [-3.312, -8.514, -12.416], [-5.744, -9.724, -12.381], [-4.549, -6.114, -12.349], [-0.89, -7.334, -12.295], [-0.927, -1.252, -12.223], [-1.497, -12.096, -10.763], [-3.103, -5.796, -10.767], [-6.061, -6.049, -10.756], [-4.532, -12.172, -10.543], [-1.561, -8.813, -10.329], [-4.452, -8.847, -10.217], [-0.077, -2.68, -10.217], [-3.084, -2.771, -10.162], [-6.051, -9.864, -10.022], [-1.546, -3.773, -9.775], [-4.648, -3.716, -9.761], [-2.974, -9.905, -9.724], [-1.529, -5.669, -9.493], [-6.069, -11.77, -9.468], [-4.578, -5.615, -9.444], [-3.02, -11.805, -9.432], [-1.538, -7.545, -8.888], [-4.543, -7.548, -8.873], [-0.027, -1.419, -8.816], [-3.018, -1.443, -8.814], [-1.498, -11.625, -8.127], [-0.008, -5.518, -8.117], [-3.05, -5.508, -8.109], [-4.566, -11.632, -8.075], [-3.041, -7.415, -7.426], [-0.008, -7.417, -7.433], [-4.56, -1.282, -7.402], [-1.512, -1.298, -7.406], [-0.004, -9.328, -7.188], [-1.515, -3.197, -7.081], [-4.553, -3.187, -7.08], [-3.045, -9.306, -7.078], [-1.524, -10.292, -6.801], [-6.072, -4.18, -6.789], [-3.035, -4.179, -6.782], [-4.562, -10.291, -6.779], [-4.568, -7.06, -6.281], [-3.031, -0.905, -6.266], [-1.518, -7.056, -6.28], [-0.002, -0.909, -6.261], [-4.563, -10.773, -5.024], [-3.039, -4.664, -5.025], [-1.516, -10.768, -5.039], [0.002, -4.66, -5.029], [-4.557, -7.505, -4.484], [-3.038, -1.377, -4.484], [-1.519, -7.505, -4.484], [0.0, -1.377, -4.484], [-4.557, -2.371, -4.196], [-3.038, -8.498, -4.196], [-1.519, -2.371, -4.196], [0.0, -8.498, -4.196], [-4.557, -4.28, -3.866], [-3.038, -10.408, -3.866], [-1.519, -4.28, -3.866], [0.0, -10.408, -3.866], [-4.557, -6.171, -3.178], [-3.038, -0.043, -3.178], [-1.519, -6.171, -3.178], [0.0, -0.043, -3.178], [-4.557, -10.242, -2.462], [-3.038, -4.115, -2.462], [-1.519, -10.242, -2.462], [0.0, -4.115, -2.462], [-4.557, -12.133, -1.775], [-3.038, -6.005, -1.775], [-1.519, -12.133, -1.775], [0.0, -6.005, -1.775], [-4.557, -1.787, -1.445], [-3.038, -7.915, -1.445], [-1.519, -1.787, -1.445], [0.0, -7.915, -1.445], [-4.557, -8.908, -1.156], [-3.038, -2.78, -1.156], [-1.519, -8.908, -1.156], [0.0, -2.78, -1.156], [-4.557, -5.652, -0.616], [-3.038, -11.78, -0.616], [-1.519, -5.652, -0.616], [0.0, -11.78, -0.616], [-4.557, -9.376, 0.616], [-3.038, -3.248, 0.616], [-1.519, -9.376, 0.616], [0.0, -3.248, 0.616], [-4.557, -6.119, 1.156], [-3.038, -12.247, 1.156], [-1.519, -6.119, 1.156], [0.0, -12.247, 1.156], [-4.557, -0.985, 1.445], [-3.038, -7.113, 1.445], [-1.519, -0.985, 1.445], [0.0, -7.113, 1.445], [-4.557, -2.894, 1.775], [-3.038, -9.022, 1.775], [-1.519, -2.894, 1.775], [0.0, -9.022, 1.775], [-4.557, -4.785, 2.462], [-3.038, -10.913, 2.462], [-1.519, -4.785, 2.462], [0.0, -10.913, 2.462], [-4.557, -8.857, 3.178], [-3.038, -2.729, 3.178], [-1.519, -8.857, 3.178], [0.0, -2.729, 3.178], [-4.557, -10.747, 3.866], [-3.038, -4.619, 3.866], [-1.519, -10.747, 3.866], [0.0, -4.619, 3.866], [-4.557, -0.401, 4.196], [-3.038, -6.529, 4.196], [-1.519, -0.401, 4.196], [0.0, -6.529, 4.196], [-4.557, -7.522, 4.484], [-3.038, -1.394, 4.484], [-1.519, -7.522, 4.484], [0.0, -1.394, 4.484], [-4.561, -4.258, 5.04], [-3.038, -10.362, 5.026], [-1.514, -4.253, 5.025], [-0.001, -10.366, 5.029], [-4.559, -7.97, 6.28], [-3.046, -1.865, 6.266], [-1.508, -7.967, 6.28], [0.001, -1.862, 6.261], [-1.512, -4.736, 6.779], [-3.041, -10.847, 6.783], [-0.004, -10.848, 6.788], [-4.551, -4.736, 6.801], [-3.031, -5.721, 7.076], [-4.56, -11.83, 7.08], [-1.523, -11.84, 7.078], [-6.072, -5.7, 7.188], [-4.566, -1.473, 7.407], [-1.518, -1.49, 7.403], [-6.069, -7.611, 7.433], [-3.035, -7.612, 7.424], [-1.511, -3.395, 8.074], [-3.028, -9.516, 8.108], [-6.068, -9.51, 8.115], [-4.58, -3.402, 8.128], [-3.06, -1.329, 8.815], [-6.05, -1.352, 8.818], [-1.536, -7.478, 8.87], [-4.539, -7.483, 8.887], [-3.061, -3.224, 9.435], [-1.497, -9.411, 9.442], [-0.011, -3.257, 9.468], [-4.548, -9.357, 9.494], [-3.103, -5.125, 9.72], [-1.427, -11.31, 9.757], [-4.526, -11.251, 9.775], [-0.026, -5.164, 10.028], [-2.988, 0.001, 10.162], [-5.996, -0.086, 10.212], [-1.626, -6.182, 10.215], [-4.517, -6.216, 10.327], [-1.547, -2.859, 10.541], [-0.016, -8.98, 10.753], [-2.969, -9.231, 10.765], [-4.584, -2.936, 10.767], [-5.161, -1.521, 12.224], [-5.194, -7.701, 12.296], [-1.542, -8.918, 12.348], [-0.345, -5.317, 12.376], [-2.78, -6.515, 12.415], [-3.971, -10.274, 12.412], [-4.022, -4.071, 12.423], [-1.549, -2.857, 12.48], [-0.373, -11.471, 12.534], [-2.747, -0.42, 12.537], [-3.359, -8.402, 14.173], [-4.62, -5.95, 14.205], [-5.835, -9.56, 14.206], [-4.607, -12.032, 14.22], [-2.192, -4.688, 14.216], [-0.927, -7.126, 14.237], [-0.882, -1.068, 14.256], [-5.804, -3.478, 14.258], [-3.383, -2.263, 14.281], [-2.188, -10.8, 14.279], [-5.208, -7.767, 16.126], [-2.78, -6.55, 16.067], [-0.336, -5.322, 16.126], [-3.995, -10.193, 16.128], [-1.561, -8.975, 16.105], [-5.191, -1.655, 16.149], [-2.774, -0.409, 16.093], [-0.343, -11.432, 16.1], [-3.978, -4.088, 16.142], [-1.542, -2.874, 16.119], [-3.377, -8.378, 18.0], [-0.95, -7.146, 17.993], [-4.577, -5.931, 17.995], [-2.166, -10.811, 17.99], [-5.826, -9.594, 17.998], [-3.371, -2.253, 18.002], [-0.954, -1.016, 17.991], [-4.581, -12.046, 17.986], [-2.161, -4.714, 18.004], [-5.82, -3.479, 18.007], [-1.546, -8.975, 19.925], [-5.194, -7.758, 19.866], [-2.766, -6.55, 19.887], [-0.348, -11.436, 19.851], [-3.991, -10.2, 19.868], [-1.552, -2.859, 19.901], [-5.211, -1.613, 19.842], [-2.784, -0.394, 19.876], [-0.332, -5.332, 19.865], [-3.983, -4.093, 19.892]]}, "structure_relaxed_in_r2scan": {"lattice_angstrom": [[-6.077, 0.0, 0.0], [0.0, -12.256, 0.0], [1.767, -0.515, 35.965]], "species": ["Rh", "Rh", "Rh", "Rh", "Rh", "Rh", "Rh", "Rh", "Rh", "Rh", "Rh", "Rh", "Rh", "Rh", "Rh", "Rh", "Rh", "Rh", "Rh", "Rh", "O", "O", "O", "O", "Ga", "Ga", "Ga", "Ga", "O", "O", "O", "O", "Ga", "Ga", "Ga", "Ga", "O", "O", "O", "O", "O", "O", "O", "O", "Ga", "Ga", "Ga", "Ga", "O", "O", "O", "O", "Ga", "Ga", "Ga", "Ga", "O", "O", "O", "O", "O", "O", "O", "O", "Ga", "Ga", "Ga", "Ga", "O", "O", "O", "O", "Ga", "Ga", "Ga", "Ga", "O", "O", "O", "O", "O", "O", "O", "O", "Ga", "Ga", "Ga", "Ga", "O", "O", "O", "O", "Ga", "Ga", "Ga", "Ga", "O", "O", "O", "O", "O", "O", "O", "O", "Ga", "Ga", "Ga", "Ga", "O", "O", "O", "O", "Ga", "Ga", "Ga", "Ga", "O", "O", "O", "O", "O", "O", "O", "O", "Ga", "Ga", "Ga", "Ga", "O", "O", "O", "O", "Ga", "Ga", "Ga", "Ga", "O", "O", "O", "O", "O", "O", "O", "O", "Ga", "Ga", "Ga", "Ga", "O", "O", "O", "O", "Ga", "Ga", "Ga", "Ga", "O", "O", "O", "O", "O", "O", "O", "O", "Ga", "Ga", "Ga", "Ga", "O", "O", "O", "O", "Ga", "Ga", "Ga", "Ga", "O", "O", "O", "O", "Rh", "Rh", "Rh", "Rh", "Rh", "Rh", "Rh", "Rh", "Rh", "Rh", "Rh", "Rh", "Rh", "Rh", "Rh", "Rh", "Rh", "Rh", "Rh", "Rh", "Rh", "Rh", "Rh", "Rh", "Rh", "Rh", "Rh", "Rh", "Rh", "Rh", "Rh", "Rh", "Rh", "Rh", "Rh", "Rh", "Rh", "Rh", "Rh", "Rh", "Rh", "Rh", "Rh", "Rh", "Rh", "Rh", "Rh", "Rh", "Rh", "Rh"], "cartesian_positions_angstrom": [[-3.911, -4.21, -14.266], [-2.702, -0.488, -14.27], [-0.273, -11.536, -14.254], [-5.14, -7.888, -14.229], [-5.211, -1.706, -14.239], [-3.914, -10.344, -14.198], [-1.496, -2.98, -14.211], [-0.267, -5.43, -14.21], [-1.46, -9.072, -14.19], [-2.715, -6.621, -14.189], [-5.741, -3.55, -12.505], [-3.34, -2.338, -12.535], [-4.52, -12.185, -12.461], [-2.081, -10.924, -12.408], [-2.138, -4.739, -12.385], [-3.303, -8.478, -12.424], [-5.74, -9.697, -12.353], [-4.526, -6.083, -12.34], [-0.862, -7.294, -12.3], [-0.92, -1.194, -12.262], [-1.494, -12.08, -10.736], [-3.099, -5.774, -10.735], [-6.065, -6.028, -10.75], [-4.539, -12.122, -10.522], [-1.565, -8.799, -10.351], [-4.426, -8.848, -10.219], [-0.076, -2.672, -10.213], [-3.094, -2.772, -10.169], [-6.046, -9.846, -10.033], [-1.548, -3.765, -9.766], [-4.653, -3.712, -9.719], [-2.958, -9.903, -9.697], [-1.526, -5.654, -9.488], [-6.073, -11.748, -9.456], [-4.579, -5.602, -9.437], [-3.012, -11.798, -9.435], [-1.532, -7.533, -8.877], [-4.543, -7.539, -8.857], [-0.026, -1.406, -8.806], [-3.023, -1.437, -8.798], [-1.495, -11.621, -8.102], [-0.01, -5.511, -8.1], [-3.049, -5.5, -8.088], [-4.564, -11.621, -8.056], [-3.041, -7.402, -7.434], [-0.006, -7.407, -7.444], [-4.559, -1.27, -7.414], [-1.512, -1.286, -7.412], [-0.003, -9.314, -7.164], [-1.515, -3.184, -7.057], [-4.554, -3.171, -7.043], [-3.043, -9.289, -7.048], [-1.525, -10.278, -6.801], [-6.071, -4.167, -6.79], [-3.036, -4.165, -6.782], [-4.56, -10.278, -6.78], [-4.568, -7.061, -6.27], [-3.031, -0.905, -6.256], [-1.517, -7.061, -6.272], [-0.0, -0.914, -6.252], [-4.562, -10.756, -5.016], [-3.038, -4.65, -5.016], [-1.515, -10.752, -5.03], [0.001, -4.646, -5.02], [-4.557, -7.505, -4.484], [-3.038, -1.377, -4.484], [-1.519, -7.505, -4.484], [0.0, -1.377, -4.484], [-4.557, -2.371, -4.196], [-3.038, -8.498, -4.196], [-1.519, -2.371, -4.196], [0.0, -8.498, -4.196], [-4.557, -4.28, -3.866], [-3.038, -10.408, -3.866], [-1.519, -4.28, -3.866], [0.0, -10.408, -3.866], [-4.557, -6.171, -3.178], [-3.038, -0.043, -3.178], [-1.519, -6.171, -3.178], [0.0, -0.043, -3.178], [-4.557, -10.242, -2.462], [-3.038, -4.115, -2.462], [-1.519, -10.242, -2.462], [0.0, -4.115, -2.462], [-4.557, -12.133, -1.775], [-3.038, -6.005, -1.775], [-1.519, -12.133, -1.775], [0.0, -6.005, -1.775], [-4.557, -1.787, -1.445], [-3.038, -7.915, -1.445], [-1.519, -1.787, -1.445], [0.0, -7.915, -1.445], [-4.557, -8.908, -1.156], [-3.038, -2.78, -1.156], [-1.519, -8.908, -1.156], [0.0, -2.78, -1.156], [-4.557, -5.652, -0.616], [-3.038, -11.78, -0.616], [-1.519, -5.652, -0.616], [0.0, -11.78, -0.616], [-4.557, -9.376, 0.616], [-3.038, -3.248, 0.616], [-1.519, -9.376, 0.616], [0.0, -3.248, 0.616], [-4.557, -6.119, 1.156], [-3.038, -12.247, 1.156], [-1.519, -6.119, 1.156], [0.0, -12.247, 1.156], [-4.557, -0.985, 1.445], [-3.038, -7.113, 1.445], [-1.519, -0.985, 1.445], [0.0, -7.113, 1.445], [-4.557, -2.894, 1.775], [-3.038, -9.022, 1.775], [-1.519, -2.894, 1.775], [0.0, -9.022, 1.775], [-4.557, -4.785, 2.462], [-3.038, -10.913, 2.462], [-1.519, -4.785, 2.462], [0.0, -10.913, 2.462], [-4.557, -8.857, 3.178], [-3.038, -2.729, 3.178], [-1.519, -8.857, 3.178], [0.0, -2.729, 3.178], [-4.557, -10.747, 3.866], [-3.038, -4.619, 3.866], [-1.519, -10.747, 3.866], [0.0, -4.619, 3.866], [-4.557, -0.401, 4.196], [-3.038, -6.529, 4.196], [-1.519, -0.401, 4.196], [0.0, -6.529, 4.196], [-4.557, -7.522, 4.484], [-3.038, -1.394, 4.484], [-1.519, -7.522, 4.484], [0.0, -1.394, 4.484], [-4.562, -4.275, 5.03], [-3.039, -10.377, 5.016], [-1.514, -4.272, 5.016], [-0.001, -10.381, 5.02], [-4.561, -7.966, 6.272], [-3.046, -1.866, 6.256], [-1.508, -7.965, 6.271], [-0.0, -1.858, 6.252], [-1.517, -4.748, 6.78], [-3.042, -10.861, 6.783], [-0.006, -10.86, 6.79], [-4.552, -4.748, 6.802], [-3.034, -5.737, 7.048], [-4.562, -11.842, 7.057], [-1.524, -11.855, 7.044], [-6.074, -5.713, 7.164], [-4.566, -1.484, 7.413], [-1.518, -1.501, 7.415], [-6.071, -7.619, 7.446], [-3.036, -7.625, 7.433], [-1.514, -3.406, 8.057], [-3.029, -9.525, 8.089], [-6.068, -9.517, 8.1], [-4.582, -3.405, 8.102], [-3.056, -1.332, 8.798], [-6.053, -1.363, 8.807], [-1.539, -7.486, 8.858], [-4.543, -7.492, 8.877], [-3.067, -3.227, 9.435], [-1.499, -9.422, 9.437], [-0.006, -3.277, 9.456], [-4.552, -9.37, 9.488], [-3.121, -5.122, 9.696], [-1.425, -11.312, 9.72], [-4.531, -11.26, 9.766], [-0.033, -5.179, 10.033], [-2.984, 0.004, 10.169], [-6.002, -0.096, 10.212], [-1.653, -6.177, 10.219], [-4.514, -6.225, 10.351], [-1.541, -2.902, 10.521], [-0.013, -8.997, 10.751], [-2.98, -9.25, 10.735], [-4.586, -2.944, 10.736], [-5.162, -1.574, 12.263], [-5.221, -7.73, 12.3], [-1.556, -8.94, 12.34], [-0.342, -5.326, 12.353], [-2.78, -6.545, 12.423], [-3.944, -10.285, 12.385], [-4.001, -4.099, 12.408], [-1.563, -2.839, 12.461], [-0.342, -11.474, 12.505], [-2.743, -0.43, 12.535], [-3.368, -8.402, 14.189], [-4.623, -5.951, 14.19], [-5.816, -9.594, 14.21], [-4.587, -12.043, 14.211], [-2.168, -4.679, 14.198], [-0.942, -7.136, 14.229], [-0.872, -1.062, 14.239], [-5.81, -3.487, 14.254], [-3.381, -2.279, 14.27], [-2.172, -10.814, 14.266], [-5.197, -7.777, 16.104], [-2.776, -6.546, 16.06], [-0.336, -5.324, 16.103], [-3.994, -10.206, 16.109], [-1.549, -8.977, 16.092], [-5.187, -1.66, 16.122], [-2.772, -0.42, 16.096], [-0.344, -11.433, 16.103], [-3.989, -4.107, 16.122], [-1.54, -2.865, 16.096], [-3.371, -8.387, 17.991], [-0.946, -7.151, 17.974], [-4.576, -5.94, 17.978], [-2.158, -10.824, 17.98], [-5.817, -9.597, 17.987], [-3.369, -2.248, 17.987], [-0.947, -1.034, 17.979], [-4.584, -12.049, 17.974], [-2.158, -4.714, 17.985], [-5.809, -3.489, 17.991], [-1.541, -8.992, 19.905], [-5.196, -7.761, 19.861], [-2.768, -6.561, 19.873], [-0.328, -11.431, 19.843], [-3.981, -10.214, 19.862], [-1.544, -2.862, 19.87], [-5.206, -1.622, 19.843], [-2.776, -0.417, 19.869], [-0.322, -5.332, 19.856], [-3.972, -4.105, 19.862]]}}], "notes_on_the_results": {"notes": ["the valence edge is the highest level on the k-mesh, without spin–orbit coupling, so the gap and the hole barrier may be a little over this method's converged values"]}, "run_times": ["structure search with the learned potential PET-MAD, 6 runs (172 to 234 atoms): 629 to 1,551 s each on 16 vCPUs (AMD EPYC, Intel Xeon).", "r²SCAN relaxation (230 atoms): 468 s on 16 vCPUs (AMD EPYC).", "r²SCAN single point (230 atoms): 611 s on 16 vCPUs (AMD EPYC)."]}